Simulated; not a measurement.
{"formula": "K2Nd2IrO7", "space_group": "R-3c", "property": "electronic permittivity and Born charges", "method": {"name": "HSE06 perturbation theory, with the ions held, on the structure from r²SCAN, in its magnetic order and averaged over that order's domains", "program": "our DFT code", "known_error": "In our tests of HSE06 on 15 magnetic insulators, beside four in which it gave no value or didn't finish, the electronic permittivity was typically 6% from the measured one, and no crystal's mean error was much over 10%, except in two compounds of Eu, whose values were 20 and 51% too high, but no tested crystal had 4f in the core or had a moment on a 4d or 5d metal."}, "notes": ["The indices and the reflectance, at normal incidence, hold well below the gap and above the vibrations, and the polarisability is by Clausius and Mossotti's relation. A single permittivity is a mean over directions, and the single index and the reflectance follow from the mean electronic permittivity. The principal indices are listed lowest first, and the birefringence is their spread.", "Tensors have x along a and y in the plane of a and b, and a Born tensor is that of the atom at its site's listed position, with a row for each direction of the field. An element's sites are numbered in the structure's order.", "The structure's stability wasn't tested in HSE06.", "The values leave out spin–orbit coupling.", "The remaining notes are on the crystal's structure and ground state.", "Nd is calculated as trivalent, with its 4f electrons held in the core, so their moment and levels are left out. Its PAW file is pslibrary's, regenerated with an added f projector that was set by agreement with VASP.", "With spin–orbit coupling a gap in r²SCAN is usually too narrow, so it needn't be nearer the real one than the gap without.", "The ground state's values with spin–orbit coupling are our DFT code's without it, plus the changes that VASP finds in r²SCAN, since our DFT code can't add it with our PAW files that hold 4f electrons in the core.", "The magnetic orders were compared without spin–orbit coupling, which is strong on Ir, and can change which is lowest.", "r²SCAN can choose the wrong magnetic order, or give one to a crystal that really has none."], "caution": "Some of these results are doubtful; see the notes after them.", "values": {"electronic_permittivity": 4.49, "refractive_index": 2.12, "principal_refractive_indices": [2.022, 2.166, 2.166], "birefringence": 0.143, "reflectance_below_the_gap": 0.129, "electronic_polarisability_Å3_per_formula_unit": 22.7, "electronic_permittivity_tensor": [[4.69, 0, 0], [0, 4.69, 0], [0, 0, 4.09]], "born_charges_e": [{"site": "K", "mean": 1.33, "tensor": [[1.12, -0.06, 0], [0.06, 1.12, 0], [0, 0, 1.76]]}, {"site": "Nd", "mean": 3.88, "tensor": [[4.03, 0.35, 0], [-0.35, 4.03, 0], [0, 0, 3.58]]}, {"site": "Ir", "mean": 6.1, "tensor": [[6.97, 0.62, 0], [-0.62, 6.97, 0], [0, 0, 4.36]]}, {"site": "O1", "mean": -2.61, "tensor": [[-1.5, 0, 0], [0, -1.5, 0], [0, 0, -4.84]]}, {"site": "O2", "mean": -2.32, "tensor": [[-2.28, -0.56, 0.38], [-0.63, -2.98, 0.58], [0.24, 0.64, -1.7]]}]}, "structure": {"cell": {"a": 5.67, "c": 38.152}, "sites": [["K", "12c", 0, 0, 0.0869], ["Nd", "12c", 0, 0, 0.191], ["Ir", "6b", 0, 0, 0], ["O", "6a", 0, 0, 0.25], ["O", "36f", 0.0135, 0.4306, 0.1939]], "relaxed_in": "r²SCAN", "starting_structure": "a calculated one from the Materials Project"}, "ground_state": {"method": "r²SCAN", "program": "our DFT code", "energy_above_hull_meV_per_atom": 0, "magnetic_order_without_4f_moments": "antiferromagnetic"}, "notes_on_the_results": {"notes": ["Where the gap without exact exchange is narrow or closed, as it is here, HSE06's electronic permittivity can be far off.", "The remaining notes are on the crystal's structure and ground state.", "The ground state's band edges weren't searched for again with spin–orbit coupling, so its gap with that may be too wide.", "Without a U, the gap in r²SCAN of a compound with moments on an open d shell can be several times too narrow."]}, "run_times": {"this_property": ["Our DFT code, HSE06 single point (48 atoms, 12 k-points, spin-polarised): 12 min on 16 vCPUs (AMD EPYC).", "Our DFT code, HSE06 DFPT permittivity and Born charges with their ground state (48 atoms, 12 k-points, spin-polarised): 1.8 h on 32 vCPUs (Intel Xeon).", "Together these used 60 vCPU-hours."]}}